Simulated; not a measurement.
{"formula": "Ba4SmRu3O12", "space_group": "Cm", "property": "band gap", "method": {"name": "HSE06, without phonons or spin–orbit coupling", "program": "our DFT code", "known_error": "In our tests HSE06 gave no result for about one crystal in 500."}, "notes": ["The remaining notes are on the crystal's structure and ground state.", "The crystal's structure is within 0.1 Å of space group C2/m.", "Sm is calculated as trivalent, with its 4f electrons held in the core, so their moment and levels are left out. Its PAW file is pslibrary's, regenerated with an added f projector that was set by agreement with VASP.", "Sm's empty 4f level may really lie below the conduction band, and narrow the gap.", "r²SCAN can choose the wrong magnetic order, or give one to a crystal that really has none."], "caution": "The crystal's structure or ground state is in some doubt; see the notes after the results.", "structure": {"cell": {"a": 10.229, "b": 5.937, "c": 29.368, "beta": 91.97}, "sites": [["Ba", "2a", 0, 0, 0], ["Ba", "2a", 0.0006, 0, 0.7379], ["Ba", "2a", 0.0041, 0, 0.5872], ["Ba", "2a", 0.3273, 0, 0.8185], ["Ba", "2a", 0.3309, 0, 0.4059], ["Ba", "2a", 0.3334, 0, 0.6667], ["Ba", "2a", 0.3372, 0, 0.254], ["Ba", "2a", 0.6603, 0, 0.4853], ["Ba", "2a", 0.6636, 0, 0.3346], ["Ba", "2a", 0.6672, 0, 0.0712], ["Ba", "2a", 0.6709, 0, 0.9205], ["Ba", "2a", 0.9937, 0, 0.1519], ["Sm", "2a", 0.3322, 0, 0.5362], ["Sm", "2a", 0.6655, 0, 0.2029], ["Sm", "2a", 0.9993, 0, 0.8695], ["Ru", "2a", 0.0076, 0, 0.2836], ["Ru", "2a", 0.3233, 0, 0.1221], ["Ru", "2a", 0.3328, 0, 0.0358], ["Ru", "2a", 0.3414, 0, 0.9504], ["Ru", "2a", 0.657, 0, 0.7888], ["Ru", "2a", 0.6662, 0, 0.7024], ["Ru", "2a", 0.6744, 0, 0.6171], ["Ru", "2a", 0.99, 0, 0.4552], ["Ru", "2a", 0.9982, 0, 0.3699], ["O", "2a", 0.1349, 0, 0.4982], ["O", "2a", 0.1548, 0, 0.3322], ["O", "2a", 0.1762, 0, 0.0734], ["O", "2a", 0.1968, 0, 0.9073], ["O", "2a", 0.4674, 0, 0.1652], ["O", "2a", 0.4915, 0, 0.9989], ["O", "2a", 0.5096, 0, 0.7401], ["O", "2a", 0.5296, 0, 0.5741], ["O", "2a", 0.8014, 0, 0.8318], ["O", "2a", 0.8247, 0, 0.6655], ["O", "2a", 0.8396, 0, 0.4068], ["O", "2a", 0.8635, 0, 0.2404], ["O", "4b", 0.0687, 0.2659, 0.8206], ["O", "4b", 0.0748, 0.2321, 0.4144], ["O", "4b", 0.0896, 0.268, 0.6579], ["O", "4b", 0.096, 0.2341, 0.2517], ["O", "4b", 0.2349, 0.2342, 0.1539], ["O", "4b", 0.2394, 0.2678, 0.7477], ["O", "4b", 0.2564, 0.2319, 0.9912], ["O", "4b", 0.2626, 0.2653, 0.5853], ["O", "4b", 0.4018, 0.2652, 0.487], ["O", "4b", 0.4059, 0.2321, 0.0811], ["O", "4b", 0.4251, 0.2679, 0.3246], ["O", "4b", 0.4297, 0.2349, 0.9187]], "relaxed_in": "r²SCAN", "starting_structure": "a calculated one from the Materials Project"}, "values": {"band_gap_eV": null}, "ground_state": {"method": "r²SCAN", "program": "our DFT code", "energy_above_hull_meV_per_atom": 4, "band_gap_eV": 0.33, "magnetic_order_without_4f_moments": "antiferromagnetic"}, "notes_on_the_results": {"notes": ["HSE06 gave no result. By the plan of our DFT code, the quick way to the hybrid's levels needs more memory than this cell's run had here, and no run with more gave a result. Another build or program may need far less.", "The remaining notes are on the crystal's structure and ground state.", "The crystal's relaxation began in space group C2/m with 60 atoms in the primitive cell, and didn't keep that symmetry.", "Without a U, the gap in r²SCAN of a compound with moments on an open d shell can be several times too narrow.", "The ground state leaves out spin–orbit coupling, which is strong on Ru, and can change or remove the moments, and with them the order and any gap."]}, "run_times": {"this_property": ["Our DFT code, check of an input that wasn't run, unfinished: 22 s on 32 vCPUs (Intel Xeon)."]}}